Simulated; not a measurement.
{"material": "amorphous LaTaO₄ on 4H-SiC", "family": "amorphous insulators on GaN and silicon carbide", "design": {"channel": "4H-SiC", "host": "La", "guest": "Ta", "share": 0.5, "nitrogen": 0}, "what": "one periodic stack of amorphous LaTaO₄ and 4H-SiC(0001), with two interfaces", "formula": "La15Ta15C120H24O72Si120", "method": "Quenched from the melt with the learned potential PET-MAD, and partly relaxed in r²SCAN with the channel's inner planes held. The barriers use this stack's line-up, HSE06 edges for the channel, and dielectric-dependent PBE0 edges for the vibrating glass. The channel is two mirrored halves, whose backs are capped with hydrogen and face each other across a gap.", "check_against_measurements": {"summary": "Barriers for holes were compared with 18 photoemission values from three groups, mostly of simple oxides on GaN. A change of insulator within one group's values was 0.63 eV off, against 1.03 eV for predicting no change, but among the metal oxides alone it was hardly better than predicting no change. Barriers for electrons failed the same check (1.6 eV off, no better than no change), and oxynitrides, the interface's own dipole and the other properties are unchecked.", "properties": {"barrier for holes": {"bar": "missed, with an error in a change of 0.63 eV, where 0.5 was allowed and predicting no change gives 1.03", "least_change_taken_as_resolved": "0.65 eV"}}, "failed": {"barrier for electrons": "an error in a change of 1.63 eV, against a bar of 0.50 and 1.60 for predicting no change"}}, "known_limit": "Against 12 measured cases on GaN and SiC, ten of this method's conduction edges were within about 0.8 eV, as often high as low. MgO's was about 3 eV too low, and that of an oxide of Al and Ti 1.5 eV too high. So a change in the barrier for electrons between insulators was no better than predicting none.", "caveats": ["By our own rule, a cell is partly crystallised if its cations' strongest Bragg peak is over half a perfect crystal's. Glassy ones have 0.15 to 0.4 of it, and some lie between.", "The hybrid's gaps of these glasses can miss those of real films by about 2 eV either way. Silica's is 9.9 eV against a measured 8.9 (Afanas'ev and Stesmans, 2000), and MgO's barriers on GaN are 2.3 eV for holes and 0.1 for electrons, against a measured 1.2 and 2.8 (Supardan and colleagues, 2019)."], "quench_ps": 13.8, "partly_crystallised": false, "strongest_bragg_peak_of_the_cations": 0.43, "barriers_ev": {"electrons": 0.447, "holes": 2.211}, "r2scan_gap_at_one_k_point_ev": 2.568, "largest_force_left_ev_angstrom": 0.043, "structure_from_learned_potential": {"lattice_angstrom": [[9.228, 5.328, 0.0], [-9.228, 5.328, 0.0], [0.0, 0.0, 44.663]], "sites_fractional": [["Si", 0.9973, 0.5006, 0.6147], ["Si", 0.163, 0.8352, 0.614], ["Si", 0.9992, 0.0004, 0.616], ["Si", 0.165, 0.3362, 0.6115], ["Si", 0.3334, 0.6704, 0.6147], ["Si", 0.3336, 0.1696, 0.6127], ["Si", 0.4985, 0.5033, 0.6121], ["Si", 0.6641, 0.834, 0.6142], ["Si", 0.4996, 0.0073, 0.6143], ["Si", 0.6663, 0.3384, 0.6137], ["Si", 0.8307, 0.6709, 0.6129], ["Si", 0.8339, 0.1696, 0.6149], ["C", 0.1658, 0.668, 0.6008], ["C", 0.3319, 0.0022, 0.5998], ["C", 0.1648, 0.1669, 0.6001], ["C", 0.3327, 0.5043, 0.5991], ["C", 0.4992, 0.8383, 0.6008], ["C", 0.4993, 0.3367, 0.5992], ["C", 0.6633, 0.669, 0.599], ["C", 0.8327, 0.0005, 0.6014], ["C", 0.667, 0.1707, 0.6003], ["C", 0.8328, 0.5031, 0.5998], ["C", 0.9987, 0.8368, 0.5997], ["C", 0.9984, 0.3355, 0.5994], ["Si", 0.1664, 0.6666, 0.5578], ["Si", 0.3331, 0.0002, 0.5573], ["Si", 0.1657, 0.1657, 0.5573], ["Si", 0.3332, 0.5012, 0.5569], ["Si", 0.4998, 0.8344, 0.5577], ["Si", 0.5001, 0.3339, 0.5569], ["Si", 0.6661, 0.6671, 0.5569], ["Si", 0.8334, 0.9998, 0.5581], ["Si", 0.6668, 0.1673, 0.5576], ["Si", 0.8334, 0.5003, 0.5574], ["Si", 0.9998, 0.8343, 0.5574], ["Si", 0.9994, 0.3338, 0.5572], ["C", 0.1667, 0.5, 0.5432], ["C", 0.3333, 0.8333, 0.5432], ["C", 0.1667, 1.0, 0.5432], ["C", 0.3333, 0.3333, 0.5432], ["C", 0.5, 0.6667, 0.5432], ["C", 0.5, 0.1667, 0.5432], ["C", 0.6667, 0.5, 0.5432], ["C", 0.8333, 0.8333, 0.5432], ["C", 0.6667, 1.0, 0.5432], ["C", 0.8333, 0.3333, 0.5432], ["C", 0.0, 0.6667, 0.5432], ["C", 0.0, 0.1667, 0.5432], ["Si", 0.1667, 0.5, 0.5008], ["Si", 0.3333, 0.8333, 0.5008], ["Si", 0.1667, 1.0, 0.5008], ["Si", 0.3333, 0.3333, 0.5008], ["Si", 0.5, 0.6667, 0.5008], ["Si", 0.5, 0.1667, 0.5008], ["Si", 0.6667, 0.5, 0.5008], ["Si", 0.8333, 0.8333, 0.5008], ["Si", 0.6667, 1.0, 0.5008], ["Si", 0.8333, 0.3333, 0.5008], ["Si", 0.0, 0.6667, 0.5008], ["Si", 0.0, 0.1667, 0.5008], ["C", 0.1667, 0.6667, 0.4867], ["C", 0.3333, 0.0, 0.4867], ["C", 0.1667, 0.1667, 0.4867], ["C", 0.3333, 0.5, 0.4867], ["C", 0.5, 0.8333, 0.4867], ["C", 0.5, 0.3333, 0.4867], ["C", 0.6667, 0.6667, 0.4867], ["C", 0.8333, 0.0, 0.4867], ["C", 0.6667, 0.1667, 0.4867], ["C", 0.8333, 0.5, 0.4867], ["C", 0.0, 0.8333, 0.4867], ["C", 0.0, 0.3333, 0.4867], ["Si", 0.1667, 0.6667, 0.4444], ["Si", 0.3333, 0.0, 0.4444], ["Si", 0.1667, 0.1667, 0.4444], ["Si", 0.3333, 0.5, 0.4444], ["Si", 0.5, 0.8333, 0.4444], ["Si", 0.5, 0.3333, 0.4444], ["Si", 0.6667, 0.6667, 0.4444], ["Si", 0.8333, 0.0, 0.4444], ["Si", 0.6667, 0.1667, 0.4444], ["Si", 0.8333, 0.5, 0.4444], ["Si", 0.0, 0.8333, 0.4444], ["Si", 0.0, 0.3333, 0.4444], ["C", 1.0, 0.5, 0.4305], ["C", 0.1667, 0.8333, 0.4305], ["C", 0.0, 0.0, 0.4305], ["C", 0.1667, 0.3333, 0.4305], ["C", 0.3333, 0.6667, 0.4305], ["C", 0.3333, 0.1667, 0.4305], ["C", 0.5, 0.5, 0.4305], ["C", 0.6667, 0.8333, 0.4305], ["C", 0.5, 1.0, 0.4305], ["C", 0.6667, 0.3333, 0.4305], ["C", 0.8333, 0.6667, 0.4305], ["C", 0.8333, 0.1667, 0.4305], ["Si", 1.0, 0.5, 0.3881], ["Si", 0.1667, 0.8333, 0.3881], ["Si", 0.0, 0.0, 0.3881], ["Si", 0.1667, 0.3333, 0.3881], ["Si", 0.3333, 0.6667, 0.3881], ["Si", 0.3333, 0.1667, 0.3881], ["Si", 0.5, 0.5, 0.3881], ["Si", 0.6667, 0.8333, 0.3881], ["Si", 0.5, 1.0, 0.3881], ["Si", 0.6667, 0.3333, 0.3881], ["Si", 0.8333, 0.6667, 0.3881], ["Si", 0.8333, 0.1667, 0.3881], ["C", 0.1667, 0.6667, 0.374], ["C", 0.3333, 0.0, 0.374], ["C", 0.1667, 0.1667, 0.374], ["C", 0.3333, 0.5, 0.374], ["C", 0.5, 0.8333, 0.374], ["C", 0.5, 0.3333, 0.374], ["C", 0.6667, 0.6667, 0.374], ["C", 0.8333, 0.0, 0.374], ["C", 0.6667, 0.1667, 0.374], ["C", 0.8333, 0.5, 0.374], ["C", 0.0, 0.8333, 0.374], ["C", 0.0, 0.3333, 0.374], ["H", 0.1667, 0.6667, 0.35], ["H", 0.3333, 0.0, 0.35], ["H", 0.1667, 0.1667, 0.35], ["H", 0.3333, 0.5, 0.35], ["H", 0.5, 0.8333, 0.35], ["H", 0.5, 0.3333, 0.35], ["H", 0.6667, 0.6667, 0.35], ["H", 0.8333, 0.0, 0.35], ["H", 0.6667, 0.1667, 0.35], ["H", 0.8333, 0.5, 0.35], ["H", 0.0, 0.8333, 0.35], ["H", 0.0, 0.3333, 0.35], ["Si", 0.0016, 0.4994, 0.9997], ["Si", 0.1712, 0.8373, 0.0004], ["Si", 0.0047, 0.0055, 0.0002], ["Si", 0.168, 0.3352, 0.9988], ["Si", 0.3344, 0.6664, 0.9993], ["Si", 0.3355, 0.168, 0.0016], ["Si", 0.5015, 0.5041, 0.0004], ["Si", 0.6688, 0.8348, 0.0002], ["Si", 0.4997, 0.0027, 0.9987], ["Si", 0.6712, 0.332, 0.0008], ["Si", 0.832, 0.6608, 0.0005], ["Si", 0.8307, 0.1649, 0.0007], ["C", 0.1686, 0.6673, 0.0133], ["C", 0.3363, 0.0019, 0.015], ["C", 0.1697, 0.171, 0.0143], ["C", 0.3336, 0.501, 0.0138], ["C", 0.5004, 0.8345, 0.0127], ["C", 0.5036, 0.3374, 0.0136], ["C", 0.6679, 0.6685, 0.0142], ["C", 0.8344, 0.9999, 0.0141], ["C", 0.6652, 0.1637, 0.0148], ["C", 0.8368, 0.4987, 0.0147], ["C", 0.0005, 0.8336, 0.0132], ["C", 0.0001, 0.3321, 0.0134], ["Si", 0.1671, 0.6667, 0.0561], ["Si", 0.3342, 0.0003, 0.0567], ["Si", 0.167, 0.1677, 0.0564], ["Si", 0.3331, 0.5, 0.0563], ["Si", 0.4998, 0.8337, 0.0559], ["Si", 0.5007, 0.3343, 0.0563], ["Si", 0.6668, 0.6671, 0.0565], ["Si", 0.8333, 0.9997, 0.0564], ["Si", 0.666, 0.1658, 0.0566], ["Si", 0.8343, 0.4997, 0.0566], ["Si", 0.0001, 0.8334, 0.056], ["Si", 0.9999, 0.3331, 0.0561], ["C", 0.1667, 0.5, 0.0703], ["C", 0.3333, 0.8333, 0.0703], ["C", 0.1667, 1.0, 0.0703], ["C", 0.3333, 0.3333, 0.0703], ["C", 0.5, 0.6667, 0.0703], ["C", 0.5, 0.1667, 0.0703], ["C", 0.6667, 0.5, 0.0703], ["C", 0.8333, 0.8333, 0.0703], ["C", 0.6667, 1.0, 0.0703], ["C", 0.8333, 0.3333, 0.0703], ["C", 0.0, 0.6667, 0.0703], ["C", 0.0, 0.1667, 0.0703], ["Si", 0.1667, 0.5, 0.1127], ["Si", 0.3333, 0.8333, 0.1127], ["Si", 0.1667, 1.0, 0.1127], ["Si", 0.3333, 0.3333, 0.1127], ["Si", 0.5, 0.6667, 0.1127], ["Si", 0.5, 0.1667, 0.1127], ["Si", 0.6667, 0.5, 0.1127], ["Si", 0.8333, 0.8333, 0.1127], ["Si", 0.6667, 1.0, 0.1127], ["Si", 0.8333, 0.3333, 0.1127], ["Si", 0.0, 0.6667, 0.1127], ["Si", 0.0, 0.1667, 0.1127], ["C", 0.1667, 0.6667, 0.1269], ["C", 0.3333, 0.0, 0.1269], ["C", 0.1667, 0.1667, 0.1269], ["C", 0.3333, 0.5, 0.1269], ["C", 0.5, 0.8333, 0.1269], ["C", 0.5, 0.3333, 0.1269], ["C", 0.6667, 0.6667, 0.1269], ["C", 0.8333, 0.0, 0.1269], ["C", 0.6667, 0.1667, 0.1269], ["C", 0.8333, 0.5, 0.1269], ["C", 0.0, 0.8333, 0.1269], ["C", 0.0, 0.3333, 0.1269], ["Si", 0.1667, 0.6667, 0.1691], ["Si", 0.3333, 0.0, 0.1691], ["Si", 0.1667, 0.1667, 0.1691], ["Si", 0.3333, 0.5, 0.1691], ["Si", 0.5, 0.8333, 0.1691], ["Si", 0.5, 0.3333, 0.1691], ["Si", 0.6667, 0.6667, 0.1691], ["Si", 0.8333, 0.0, 0.1691], ["Si", 0.6667, 0.1667, 0.1691], ["Si", 0.8333, 0.5, 0.1691], ["Si", 0.0, 0.8333, 0.1691], ["Si", 0.0, 0.3333, 0.1691], ["C", 1.0, 0.5, 0.1831], ["C", 0.1667, 0.8333, 0.1831], ["C", 0.0, 0.0, 0.1831], ["C", 0.1667, 0.3333, 0.1831], ["C", 0.3333, 0.6667, 0.1831], ["C", 0.3333, 0.1667, 0.1831], ["C", 0.5, 0.5, 0.1831], ["C", 0.6667, 0.8333, 0.1831], ["C", 0.5, 1.0, 0.1831], ["C", 0.6667, 0.3333, 0.1831], ["C", 0.8333, 0.6667, 0.1831], ["C", 0.8333, 0.1667, 0.1831], ["Si", 1.0, 0.5, 0.2255], ["Si", 0.1667, 0.8333, 0.2255], ["Si", 0.0, 0.0, 0.2255], ["Si", 0.1667, 0.3333, 0.2255], ["Si", 0.3333, 0.6667, 0.2255], ["Si", 0.3333, 0.1667, 0.2255], ["Si", 0.5, 0.5, 0.2255], ["Si", 0.6667, 0.8333, 0.2255], ["Si", 0.5, 1.0, 0.2255], ["Si", 0.6667, 0.3333, 0.2255], ["Si", 0.8333, 0.6667, 0.2255], ["Si", 0.8333, 0.1667, 0.2255], ["C", 0.1667, 0.6667, 0.2396], ["C", 0.3333, 0.0, 0.2396], ["C", 0.1667, 0.1667, 0.2396], ["C", 0.3333, 0.5, 0.2396], ["C", 0.5, 0.8333, 0.2396], ["C", 0.5, 0.3333, 0.2396], ["C", 0.6667, 0.6667, 0.2396], ["C", 0.8333, 0.0, 0.2396], ["C", 0.6667, 0.1667, 0.2396], ["C", 0.8333, 0.5, 0.2396], ["C", 0.0, 0.8333, 0.2396], ["C", 0.0, 0.3333, 0.2396], ["H", 0.1667, 0.6667, 0.2636], ["H", 0.3333, 0.0, 0.2636], ["H", 0.1667, 0.1667, 0.2636], ["H", 0.3333, 0.5, 0.2636], ["H", 0.5, 0.8333, 0.2636], ["H", 0.5, 0.3333, 0.2636], ["H", 0.6667, 0.6667, 0.2636], ["H", 0.8333, 0.0, 0.2636], ["H", 0.6667, 0.1667, 0.2636], ["H", 0.8333, 0.5, 0.2636], ["H", 0.0, 0.8333, 0.2636], ["H", 0.0, 0.3333, 0.2636], ["O", 0.448, 0.2965, 0.701], ["O", 0.8152, 0.6381, 0.9647], ["O", 0.7428, 0.7456, 0.7666], ["Ta", 0.5203, 0.9806, 0.8693], ["Ta", 0.3217, 0.0077, 0.9353], ["O", 0.1027, 0.5082, 0.7979], ["O", 0.1088, 0.0315, 0.7362], ["O", 0.2291, 0.8087, 0.7569], ["O", 0.3374, 0.655, 0.9614], ["O", 0.8522, 0.016, 0.7088], ["O", 0.7945, 0.5718, 0.8318], ["O", 0.6122, 0.4213, 0.876], ["O", 0.3453, 0.5346, 0.9104], ["La", 0.8909, 0.8194, 0.9324], ["O", 0.8175, 0.0885, 0.7782], ["O", 0.1711, 0.3475, 0.9618], ["O", 0.0989, 0.7731, 0.8149], ["O", 0.1534, 0.2092, 0.6975], ["Ta", 0.9603, 0.2778, 0.7861], ["Ta", 0.323, 0.3347, 0.6745], ["O", 0.2939, 0.3366, 0.8401], ["Ta", 0.5295, 0.1786, 0.6805], ["O", 0.3768, 0.184, 0.9124], ["O", 0.8444, 0.1771, 0.6508], ["O", 0.5179, 0.8609, 0.7778], ["La", 0.1396, 0.1806, 0.9209], ["O", 0.5997, 0.6673, 0.8453], ["O", 0.0978, 0.5654, 0.7105], ["La", 0.2458, 0.5969, 0.7507], ["O", 0.1281, 0.0548, 0.8625], ["O", 0.702, 0.2279, 0.6996], ["La", 0.2154, 0.5001, 0.8581], ["La", 0.5828, 0.3818, 0.9294], ["La", 0.1449, 0.818, 0.872], ["O", 0.1226, 0.3139, 0.7626], ["O", 0.4273, 0.0323, 0.709], ["O", 0.8992, 0.7499, 0.8821], ["O", 0.2773, 0.1353, 0.8001], ["O", 0.0774, 0.3584, 0.9045], ["O", 0.8744, 0.3225, 0.7478], ["O", 0.4825, 0.0993, 0.8445], ["O", 0.8187, 0.6756, 0.6486], ["O", 0.6633, 0.8345, 0.9622], ["O", 0.4949, 0.0257, 0.6514], ["La", 0.6413, 0.0187, 0.7349], ["O", 0.9905, 0.494, 0.6514], ["O", 0.6756, 0.9835, 0.8512], ["O", 0.3674, 0.8077, 0.85], ["Ta", 0.0006, 0.99, 0.697], ["O", 0.3407, 0.4936, 0.6972], ["La", 0.4997, 0.3219, 0.8286], ["Ta", 0.9701, 0.5687, 0.8152], ["O", 0.4833, 0.5019, 0.6499], ["O", 0.65, 0.1217, 0.9037], ["O", 0.8108, 0.1491, 0.9642], ["O", 0.6316, 0.6447, 0.7062], ["O", 0.3367, 0.1629, 0.9652], ["O", 0.1598, 0.6457, 0.9076], ["O", 0.0316, 0.5536, 0.8542], ["O", 0.0179, 0.4996, 0.9628], ["O", 0.655, 0.34, 0.6506], ["Ta", 0.7351, 0.3655, 0.7644], ["O", 0.3678, 0.9296, 0.9021], ["O", 0.1355, 0.9448, 0.9173], ["O", 0.1755, 0.3389, 0.6483], ["O", 0.4947, 0.0053, 0.9611], ["O", 0.347, 0.1871, 0.6501], ["O", 0.4286, 0.5209, 0.7546], ["Ta", 0.718, 0.6177, 0.8656], ["O", 0.711, 0.4677, 0.7303], ["O", 0.5035, 0.5224, 0.9631], ["O", 0.9669, 0.8024, 0.7062], ["La", 0.255, 0.7995, 0.6897], ["O", 0.6438, 0.6391, 0.9109], ["Ta", 0.6203, 0.5768, 0.7473], ["La", 0.297, 0.2454, 0.749], ["O", 0.1591, 0.8377, 0.6501], ["O", 0.5857, 0.4255, 0.7798], ["La", 0.0136, 0.8296, 0.7658], ["La", 0.8503, 0.5605, 0.6844], ["Ta", 0.7035, 0.028, 0.9316], ["O", 0.8581, 0.0243, 0.9148], ["O", 0.6442, 0.8122, 0.6513], ["La", 0.3725, 0.9368, 0.7967], ["O", 0.6795, 0.3237, 0.9651], ["O", 0.4728, 0.7877, 0.7077], ["O", 0.193, 0.854, 0.9643], ["O", 0.5515, 0.8412, 0.9125], ["La", 0.9832, 0.3175, 0.6875], ["Ta", 0.5048, 0.6666, 0.9327], ["Ta", 0.5081, 0.6797, 0.6793], ["O", 0.8923, 0.5765, 0.7749], ["La", 0.7087, 0.8755, 0.8094], ["O", 0.9754, 0.9701, 0.8069], ["Ta", 0.1517, 0.5098, 0.933], ["Ta", 0.1282, 0.1336, 0.8267], ["O", 0.5757, 0.173, 0.7675], ["O", 0.0041, 0.0008, 0.6535], ["O", 0.0215, 0.2419, 0.8248], ["O", 0.3492, 0.6761, 0.6521], ["O", 0.8203, 0.346, 0.8041], ["O", 0.0126, 0.0222, 0.9641]]}, "structure_after_r2scan": {"lattice_angstrom": [[9.228, 5.328, 0.0], [-9.228, 5.328, 0.0], [0.0, 0.0, 44.663]], "sites_fractional": [["Si", 0.9978, 0.4983, 0.6145], ["Si", 0.1631, 0.8327, 0.6141], ["Si", 0.9996, 0.9984, 0.6157], ["Si", 0.1653, 0.334, 0.6114], ["Si", 0.334, 0.6684, 0.6145], ["Si", 0.3334, 0.1675, 0.6124], ["Si", 0.4983, 0.5008, 0.6119], ["Si", 0.6644, 0.832, 0.6139], ["Si", 0.4996, 0.0049, 0.614], ["Si", 0.666, 0.3357, 0.6135], ["Si", 0.8306, 0.669, 0.6125], ["Si", 0.8338, 0.1671, 0.6146], ["C", 0.1662, 0.6662, 0.6007], ["C", 0.3316, 0.0001, 0.5997], ["C", 0.1649, 0.1652, 0.5998], ["C", 0.3326, 0.5023, 0.599], ["C", 0.4996, 0.8367, 0.6006], ["C", 0.4995, 0.3346, 0.599], ["C", 0.6633, 0.667, 0.5987], ["C", 0.8328, 0.9985, 0.6011], ["C", 0.6671, 0.1687, 0.6], ["C", 0.8328, 0.5012, 0.5997], ["C", 0.9991, 0.8348, 0.5995], ["C", 0.9989, 0.3335, 0.5992], ["Si", 0.1666, 0.6662, 0.5579], ["Si", 0.3329, 0.9998, 0.5574], ["Si", 0.1657, 0.1654, 0.5573], ["Si", 0.3332, 0.5009, 0.5569], ["Si", 0.4999, 0.8341, 0.5577], ["Si", 0.5001, 0.3336, 0.5569], ["Si", 0.6659, 0.6667, 0.5569], ["Si", 0.8333, 0.9993, 0.558], ["Si", 0.6669, 0.167, 0.5576], ["Si", 0.8334, 0.4999, 0.5575], ["Si", 1.0, 0.834, 0.5574], ["Si", 0.9995, 0.3334, 0.5572], ["C", 0.1667, 0.5, 0.5432], ["C", 0.3333, 0.8333, 0.5432], ["C", 0.1667, 1.0, 0.5432], ["C", 0.3333, 0.3333, 0.5432], ["C", 0.5, 0.6667, 0.5432], ["C", 0.5, 0.1667, 0.5432], ["C", 0.6667, 0.5, 0.5432], ["C", 0.8333, 0.8333, 0.5432], ["C", 0.6667, 1.0, 0.5432], ["C", 0.8333, 0.3333, 0.5432], ["C", 0.0, 0.6667, 0.5432], ["C", 0.0, 0.1667, 0.5432], ["Si", 0.1667, 0.5, 0.5008], ["Si", 0.3333, 0.8333, 0.5008], ["Si", 0.1667, 1.0, 0.5008], ["Si", 0.3333, 0.3333, 0.5008], ["Si", 0.5, 0.6667, 0.5008], ["Si", 0.5, 0.1667, 0.5008], ["Si", 0.6667, 0.5, 0.5008], ["Si", 0.8333, 0.8333, 0.5008], ["Si", 0.6667, 1.0, 0.5008], ["Si", 0.8333, 0.3333, 0.5008], ["Si", 0.0, 0.6667, 0.5008], ["Si", 0.0, 0.1667, 0.5008], ["C", 0.1667, 0.6667, 0.4867], ["C", 0.3333, 0.0, 0.4867], ["C", 0.1667, 0.1667, 0.4867], ["C", 0.3333, 0.5, 0.4867], ["C", 0.5, 0.8333, 0.4867], ["C", 0.5, 0.3333, 0.4867], ["C", 0.6667, 0.6667, 0.4867], ["C", 0.8333, 0.0, 0.4867], ["C", 0.6667, 0.1667, 0.4867], ["C", 0.8333, 0.5, 0.4867], ["C", 0.0, 0.8333, 0.4867], ["C", 0.0, 0.3333, 0.4867], ["Si", 0.1667, 0.6667, 0.4444], ["Si", 0.3333, 0.0, 0.4444], ["Si", 0.1667, 0.1667, 0.4444], ["Si", 0.3333, 0.5, 0.4444], ["Si", 0.5, 0.8333, 0.4444], ["Si", 0.5, 0.3333, 0.4444], ["Si", 0.6667, 0.6667, 0.4444], ["Si", 0.8333, 0.0, 0.4444], ["Si", 0.6667, 0.1667, 0.4444], ["Si", 0.8333, 0.5, 0.4444], ["Si", 0.0, 0.8333, 0.4444], ["Si", 0.0, 0.3333, 0.4444], ["C", 1.0, 0.5, 0.4305], ["C", 0.1667, 0.8333, 0.4305], ["C", 0.0, 0.0, 0.4305], ["C", 0.1667, 0.3333, 0.4305], ["C", 0.3333, 0.6667, 0.4305], ["C", 0.3333, 0.1667, 0.4305], ["C", 0.5, 0.5, 0.4305], ["C", 0.6667, 0.8333, 0.4305], ["C", 0.5, 1.0, 0.4305], ["C", 0.6667, 0.3333, 0.4305], ["C", 0.8333, 0.6667, 0.4305], ["C", 0.8333, 0.1667, 0.4305], ["Si", 1.0, 0.5, 0.3881], ["Si", 0.1667, 0.8333, 0.3881], ["Si", 0.0, 0.0, 0.3881], ["Si", 0.1667, 0.3333, 0.3881], ["Si", 0.3333, 0.6667, 0.3881], ["Si", 0.3333, 0.1667, 0.3881], ["Si", 0.5, 0.5, 0.3881], ["Si", 0.6667, 0.8333, 0.3881], ["Si", 0.5, 1.0, 0.3881], ["Si", 0.6667, 0.3333, 0.3881], ["Si", 0.8333, 0.6667, 0.3881], ["Si", 0.8333, 0.1667, 0.3881], ["C", 0.1667, 0.6667, 0.374], ["C", 0.3333, 0.0, 0.374], ["C", 0.1667, 0.1667, 0.374], ["C", 0.3333, 0.5, 0.374], ["C", 0.5, 0.8333, 0.374], ["C", 0.5, 0.3333, 0.374], ["C", 0.6667, 0.6667, 0.374], ["C", 0.8333, 0.0, 0.374], ["C", 0.6667, 0.1667, 0.374], ["C", 0.8333, 0.5, 0.374], ["C", 0.0, 0.8333, 0.374], ["C", 0.0, 0.3333, 0.374], ["H", 0.1667, 0.6667, 0.35], ["H", 0.3333, 0.0, 0.35], ["H", 0.1667, 0.1667, 0.35], ["H", 0.3333, 0.5, 0.35], ["H", 0.5, 0.8333, 0.35], ["H", 0.5, 0.3333, 0.35], ["H", 0.6667, 0.6667, 0.35], ["H", 0.8333, 0.0, 0.35], ["H", 0.6667, 0.1667, 0.35], ["H", 0.8333, 0.5, 0.35], ["H", 0.0, 0.8333, 0.35], ["H", 0.0, 0.3333, 0.35], ["Si", 0.0007, 0.4974, 0.9998], ["Si", 0.1699, 0.8349, 0.0002], ["Si", 0.0029, 0.0019, 0.0002], ["Si", 0.167, 0.3331, 0.9992], ["Si", 0.3333, 0.6644, 0.9992], ["Si", 0.3339, 0.1654, 0.0012], ["Si", 0.5006, 0.5019, 0.0003], ["Si", 0.6677, 0.8328, 0.0001], ["Si", 0.4991, 0.0008, 0.9985], ["Si", 0.6707, 0.3305, 0.0005], ["Si", 0.8311, 0.659, 0.0005], ["Si", 0.8304, 0.1637, 0.0005], ["C", 0.168, 0.6657, 0.0132], ["C", 0.3354, 0.0002, 0.0147], ["C", 0.1683, 0.1683, 0.0141], ["C", 0.333, 0.4994, 0.0138], ["C", 0.4996, 0.8328, 0.0125], ["C", 0.5023, 0.335, 0.0133], ["C", 0.6671, 0.6668, 0.0141], ["C", 0.8336, 0.9984, 0.0139], ["C", 0.6649, 0.1626, 0.0145], ["C", 0.8359, 0.4972, 0.0146], ["C", 0.9997, 0.8314, 0.0133], ["C", 0.9992, 0.3304, 0.0135], ["Si", 0.1669, 0.6664, 0.056], ["Si", 0.3341, 0.0001, 0.0565], ["Si", 0.1668, 0.1672, 0.0563], ["Si", 0.333, 0.4997, 0.0562], ["Si", 0.4996, 0.8333, 0.0558], ["Si", 0.5004, 0.3338, 0.0561], ["Si", 0.6667, 0.6669, 0.0564], ["Si", 0.8331, 0.9994, 0.0563], ["Si", 0.6658, 0.1655, 0.0564], ["Si", 0.8342, 0.4993, 0.0565], ["Si", 0.9999, 0.8329, 0.056], ["Si", 0.9996, 0.3326, 0.0561], ["C", 0.1667, 0.5, 0.0703], ["C", 0.3333, 0.8333, 0.0703], ["C", 0.1667, 1.0, 0.0703], ["C", 0.3333, 0.3333, 0.0703], ["C", 0.5, 0.6667, 0.0703], ["C", 0.5, 0.1667, 0.0703], ["C", 0.6667, 0.5, 0.0703], ["C", 0.8333, 0.8333, 0.0703], ["C", 0.6667, 1.0, 0.0703], ["C", 0.8333, 0.3333, 0.0703], ["C", 0.0, 0.6667, 0.0703], ["C", 0.0, 0.1667, 0.0703], ["Si", 0.1667, 0.5, 0.1127], ["Si", 0.3333, 0.8333, 0.1127], ["Si", 0.1667, 1.0, 0.1127], ["Si", 0.3333, 0.3333, 0.1127], ["Si", 0.5, 0.6667, 0.1127], ["Si", 0.5, 0.1667, 0.1127], ["Si", 0.6667, 0.5, 0.1127], ["Si", 0.8333, 0.8333, 0.1127], ["Si", 0.6667, 1.0, 0.1127], ["Si", 0.8333, 0.3333, 0.1127], ["Si", 0.0, 0.6667, 0.1127], ["Si", 0.0, 0.1667, 0.1127], ["C", 0.1667, 0.6667, 0.1269], ["C", 0.3333, 0.0, 0.1269], ["C", 0.1667, 0.1667, 0.1269], ["C", 0.3333, 0.5, 0.1269], ["C", 0.5, 0.8333, 0.1269], ["C", 0.5, 0.3333, 0.1269], ["C", 0.6667, 0.6667, 0.1269], ["C", 0.8333, 0.0, 0.1269], ["C", 0.6667, 0.1667, 0.1269], ["C", 0.8333, 0.5, 0.1269], ["C", 0.0, 0.8333, 0.1269], ["C", 0.0, 0.3333, 0.1269], ["Si", 0.1667, 0.6667, 0.1691], ["Si", 0.3333, 0.0, 0.1691], ["Si", 0.1667, 0.1667, 0.1691], ["Si", 0.3333, 0.5, 0.1691], ["Si", 0.5, 0.8333, 0.1691], ["Si", 0.5, 0.3333, 0.1691], ["Si", 0.6667, 0.6667, 0.1691], ["Si", 0.8333, 0.0, 0.1691], ["Si", 0.6667, 0.1667, 0.1691], ["Si", 0.8333, 0.5, 0.1691], ["Si", 0.0, 0.8333, 0.1691], ["Si", 0.0, 0.3333, 0.1691], ["C", 1.0, 0.5, 0.1831], ["C", 0.1667, 0.8333, 0.1831], ["C", 0.0, 0.0, 0.1831], ["C", 0.1667, 0.3333, 0.1831], ["C", 0.3333, 0.6667, 0.1831], ["C", 0.3333, 0.1667, 0.1831], ["C", 0.5, 0.5, 0.1831], ["C", 0.6667, 0.8333, 0.1831], ["C", 0.5, 1.0, 0.1831], ["C", 0.6667, 0.3333, 0.1831], ["C", 0.8333, 0.6667, 0.1831], ["C", 0.8333, 0.1667, 0.1831], ["Si", 1.0, 0.5, 0.2255], ["Si", 0.1667, 0.8333, 0.2255], ["Si", 0.0, 0.0, 0.2255], ["Si", 0.1667, 0.3333, 0.2255], ["Si", 0.3333, 0.6667, 0.2255], ["Si", 0.3333, 0.1667, 0.2255], ["Si", 0.5, 0.5, 0.2255], ["Si", 0.6667, 0.8333, 0.2255], ["Si", 0.5, 1.0, 0.2255], ["Si", 0.6667, 0.3333, 0.2255], ["Si", 0.8333, 0.6667, 0.2255], ["Si", 0.8333, 0.1667, 0.2255], ["C", 0.1667, 0.6667, 0.2396], ["C", 0.3333, 0.0, 0.2396], ["C", 0.1667, 0.1667, 0.2396], ["C", 0.3333, 0.5, 0.2396], ["C", 0.5, 0.8333, 0.2396], ["C", 0.5, 0.3333, 0.2396], ["C", 0.6667, 0.6667, 0.2396], ["C", 0.8333, 0.0, 0.2396], ["C", 0.6667, 0.1667, 0.2396], ["C", 0.8333, 0.5, 0.2396], ["C", 0.0, 0.8333, 0.2396], ["C", 0.0, 0.3333, 0.2396], ["H", 0.1667, 0.6667, 0.2636], ["H", 0.3333, 0.0, 0.2636], ["H", 0.1667, 0.1667, 0.2636], ["H", 0.3333, 0.5, 0.2636], ["H", 0.5, 0.8333, 0.2636], ["H", 0.5, 0.3333, 0.2636], ["H", 0.6667, 0.6667, 0.2636], ["H", 0.8333, 0.0, 0.2636], ["H", 0.6667, 0.1667, 0.2636], ["H", 0.8333, 0.5, 0.2636], ["H", 0.0, 0.8333, 0.2636], ["H", 0.0, 0.3333, 0.2636], ["O", 0.4532, 0.2946, 0.7005], ["O", 0.8143, 0.6362, 0.9646], ["O", 0.7479, 0.7327, 0.7654], ["Ta", 0.5233, 0.9599, 0.8698], ["Ta", 0.3181, 0.0002, 0.9349], ["O", 0.1046, 0.491, 0.7976], ["O", 0.127, 0.0186, 0.7332], ["O", 0.2345, 0.7933, 0.7566], ["O", 0.3362, 0.6514, 0.9611], ["O", 0.8575, 0.0072, 0.7092], ["O", 0.7918, 0.5419, 0.8329], ["O", 0.6027, 0.4053, 0.8764], ["O", 0.3444, 0.5348, 0.9102], ["La", 0.8895, 0.8104, 0.9314], ["O", 0.8215, 0.0751, 0.7773], ["O", 0.1703, 0.3438, 0.9622], ["O", 0.0989, 0.7552, 0.8147], ["O", 0.1537, 0.2035, 0.6976], ["Ta", 0.9669, 0.263, 0.7858], ["Ta", 0.3217, 0.3293, 0.6747], ["O", 0.301, 0.3213, 0.8369], ["Ta", 0.5298, 0.172, 0.6805], ["O", 0.3696, 0.1763, 0.9119], ["O", 0.8433, 0.1714, 0.6504], ["O", 0.5245, 0.8463, 0.7779], ["La", 0.1362, 0.1744, 0.9233], ["O", 0.6093, 0.6549, 0.8427], ["O", 0.1036, 0.5555, 0.71], ["La", 0.2489, 0.5793, 0.7495], ["O", 0.1347, 0.0337, 0.8595], ["O", 0.702, 0.218, 0.6994], ["La", 0.2189, 0.4822, 0.8571], ["La", 0.5737, 0.373, 0.93], ["La", 0.1456, 0.8035, 0.8718], ["O", 0.1293, 0.2934, 0.7632], ["O", 0.423, 0.026, 0.7086], ["O", 0.8981, 0.7295, 0.8819], ["O", 0.2869, 0.115, 0.7986], ["O", 0.0809, 0.353, 0.9047], ["O", 0.8841, 0.3114, 0.7469], ["O", 0.4888, 0.0784, 0.8437], ["O", 0.8178, 0.6736, 0.6482], ["O", 0.6612, 0.8312, 0.9619], ["O", 0.4956, 0.0217, 0.651], ["La", 0.6455, 0.0085, 0.7351], ["O", 0.99, 0.489, 0.6511], ["O", 0.6758, 0.9598, 0.8514], ["O", 0.367, 0.7861, 0.8511], ["Ta", 0.0048, 0.9816, 0.6965], ["O", 0.3415, 0.4909, 0.6966], ["La", 0.5102, 0.3019, 0.8282], ["Ta", 0.971, 0.551, 0.8155], ["O", 0.4828, 0.4971, 0.6496], ["O", 0.6526, 0.1127, 0.9026], ["O", 0.8129, 0.1484, 0.9638], ["O", 0.633, 0.634, 0.7052], ["O", 0.3335, 0.159, 0.9645], ["O", 0.1493, 0.6392, 0.9092], ["O", 0.0393, 0.537, 0.8539], ["O", 0.0169, 0.4952, 0.963], ["O", 0.6551, 0.3351, 0.6505], ["Ta", 0.7428, 0.3534, 0.7636], ["O", 0.3674, 0.9245, 0.9018], ["O", 0.1327, 0.936, 0.9166], ["O", 0.1754, 0.3341, 0.6482], ["O", 0.4941, 0.0018, 0.9608], ["O", 0.3467, 0.1841, 0.6498], ["O", 0.4323, 0.5044, 0.7533], ["Ta", 0.7156, 0.6006, 0.8657], ["O", 0.7222, 0.4609, 0.7297], ["O", 0.5022, 0.5184, 0.9629], ["O", 0.9654, 0.7908, 0.7057], ["La", 0.2556, 0.7916, 0.6896], ["O", 0.6391, 0.6305, 0.91], ["Ta", 0.6253, 0.5641, 0.7461], ["La", 0.3104, 0.2311, 0.7491], ["O", 0.1583, 0.8316, 0.6502], ["O", 0.5895, 0.4085, 0.7784], ["La", 0.0205, 0.8157, 0.7643], ["La", 0.8492, 0.5551, 0.6828], ["Ta", 0.7041, 0.023, 0.9318], ["O", 0.857, 0.0163, 0.9148], ["O", 0.6455, 0.8091, 0.651], ["La", 0.3743, 0.9142, 0.7974], ["O", 0.6791, 0.3218, 0.9647], ["O", 0.476, 0.7828, 0.7072], ["O", 0.1905, 0.8492, 0.9641], ["O", 0.5521, 0.8368, 0.9116], ["La", 0.9825, 0.3088, 0.6872], ["Ta", 0.5046, 0.6627, 0.9328], ["Ta", 0.5106, 0.6744, 0.6788], ["O", 0.8961, 0.5628, 0.7751], ["La", 0.7185, 0.8646, 0.8083], ["O", 0.9845, 0.9589, 0.8035], ["Ta", 0.1514, 0.5055, 0.9334], ["Ta", 0.1376, 0.1187, 0.8246], ["O", 0.5837, 0.1599, 0.7666], ["O", 0.0062, 0.9974, 0.6531], ["O", 0.0238, 0.2216, 0.8243], ["O", 0.3507, 0.6728, 0.6518], ["O", 0.8244, 0.3304, 0.8032], ["O", 0.0093, 0.0127, 0.9639]]}, "definitions": "The barrier for holes is the channel's valence edge less the insulator's, and that for electrons is the insulator's conduction edge less the channel's. By our own rule, the glass's valence edge passes over one filled level for every 20 anions, which in oxides usually puts it 0.2 to 0.7 eV under the highest, and with nitrogen can put it further. Its conduction edge passes over up to as many empty levels that are spread over fewer than ten atoms.", "run_times": ["r²SCAN and HSE06 on the channel's crystal (8 atoms): 8 s on 16 vCPUs (Intel Xeon).", "melt, quench and vibrations of the glass with PET-MAD, 6 runs (96 atoms): 707 to 2,110 s each on 4 vCPUs (AMD EPYC, Intel Xeon).", "r²SCAN relaxation of the glass in the DFT code, 6 runs (96 atoms): 249 to 568 s each on 16 vCPUs (AMD EPYC).", "levels of the glass in the DFT code, once with HSE06 and twice with dielectric-dependent PBE0, 6 runs (96 atoms): 239 to 573 s each on 16 vCPUs (AMD EPYC, Intel Xeon).", "melt and quench of the insulator on the channel with PET-MAD, 10 runs (270 atoms): 1,051 to 1,424 s each on 16 vCPUs (AMD EPYC).", "r²SCAN relaxation of the stack in the DFT code, 10 runs (366 atoms): 294 to 514 s each on 16 vCPUs (AMD EPYC, Intel Xeon)."]}